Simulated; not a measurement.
{"formula": "W2Ir5Pd", "space_group": "Amm2", "property": "relaxed structure and formation energy", "method": {"name": "r²SCAN", "program": "dft", "known_error": "On alloys and other crystals with few anions or none in our tests, it missed measured formation enthalpies by 0.05 eV per atom and volumes by 1.5% on average. Its competing phases and elements may have used any of our builds. Put on one zero, their energies agreed within 0.13 meV per atom in nine of ten, but about one magnetic run in fifty ended in another state."}, "notes": ["A learned potential took the relaxation's first steps, and DFT finished it. No distortion of lower symmetry was looked for, except any that an order of spins or orbitals brings, so the crystal may be unstable against one.", "The values with spin–orbit coupling rest on a further run, with no atom moved. All the others leave it out.", "The hull is built from a list of measured and predicted phases of these elements, in the same method. Most of those were relaxed by a learned potential and then loosely by DFT, which in a few left the potential's cell as it was.", "In our tests the cohesive energies of 22 transition metals missed by 0.4 eV per atom on average, and a compound carries its elements' errors in proportion.", "The states at the Fermi level are averaged over about 0.1 eV.", "A label such as W1 counts that element's sites, in the structure's order.", "The formation energy is relative to bcc W, fcc Ir and fcc Pd (ferromagnetic in r²SCAN, unlike the real metal; the moments lower that metal by about 10 meV per Pd atom).", "Our list of phases has no other structure of this formula, so none was compared."], "values": {"formation_energy_eV_per_atom": -0.259, "energy_above_hull_meV_per_atom": 72, "cohesive_energy_eV_per_atom": 7.22, "band_gap_eV": 0.0, "states_at_fermi_level_per_eV_per_atom": 0.56, "unenhanced_sommerfeld_coefficient_mJ_per_K2_per_mol_of_atoms": 1.32, "density_g_per_cm3": 20.54, "volume_Å3_per_atom": 14.51, "magnetic_order": "none", "formation_energy_with_spin_orbit_eV_per_atom": -0.253, "band_gap_with_spin_orbit_eV": 0.0, "states_at_fermi_level_with_spin_orbit_per_eV_per_atom": 0.58, "dimensions_of_bonding": 3, "is_polar": true, "nearest_neighbours_Å": {"Ir–Ir": 2.7, "W–Ir": 2.7, "W–Pd": 2.72}, "neighbours": {"W1": "10 Ir (4 at 2.72, 2 at 2.75 and 4 at 2.76 Å) and 2 Pd at 2.72 Å [anticuboctahedron]", "W2": "10 Ir at 2.70 to 2.76 Å and 2 Pd at 2.76 Å [anticuboctahedron]", "Ir1": "8 Ir (4 at 2.70 and 4 at 2.76 Å) and 4 W (2 at 2.74 and 2 at 2.76 Å) [anticuboctahedron]", "Ir2": "4 W (2 at 2.70, 1 at 2.75 and 1 at 2.76 Å), 2 Pd at 2.72 Å and 6 Ir at 2.74 to 2.78 Å [anticuboctahedron]", "Ir3": "6 Ir at 2.70 to 2.80 Å, 4 W (2 at 2.72, 1 at 2.75 and 1 at 2.76 Å) and 2 Pd at 2.74 and 2.77 Å [anticuboctahedron]", "Pd": "4 W (2 at 2.72 and 2 at 2.76 Å) and 8 Ir (4 at 2.72, 2 at 2.74 and 2 at 2.77 Å) [anticuboctahedron]"}, "shortest_distances_of_other_pairs_Å": {"W–W": 3.83}, "lowest_mixture_of_other_formulas": [{"formula": "WIr3", "space_group": "P6_3/mmc", "share_of_atoms": 0.625, "formation_energy_eV_per_atom": -0.367, "structure_is_from": "the Materials Project"}, {"formula": "WIr2", "space_group": "Pnma", "share_of_atoms": 0.234, "formation_energy_eV_per_atom": -0.367, "structure_is_from": "Alexandria"}, {"formula": "WPd8", "space_group": "I4/mmm", "share_of_atoms": 0.141, "formation_energy_eV_per_atom": -0.107, "structure_is_from": "Alexandria"}], "energy_above_that_mixture_meV_per_atom": 72}, "structure": {"cell": {"a": 4.403, "b": 5.528, "c": 9.535}, "sites": [["W", "2a", 0, 0, 0], ["W", "2b", 0.5, 0, 0.3291], ["Ir", "2a", 0, 0, 0.5005], ["Ir", "4d", 0, 0.2483, 0.2499], ["Ir", "4e", 0.5, 0.2467, 0.5793], ["Pd", "2b", 0.5, 0, 0.8328]], "relaxed_in": "r²SCAN", "before_relaxation": {"source": "a calculated one from the Open Quantum Materials Database", "space_group": "Amm2", "cell": {"a": 4.433, "b": 5.569, "c": 9.614}, "sites": [["W", "2a", 0, 0, 0], ["W", "2b", 0.5, 0, 0.3304], ["Ir", "2a", 0, 0, 0.501], ["Ir", "4d", 0, 0.2478, 0.25], ["Ir", "4e", 0.5, 0.2468, 0.58], ["Pd", "2b", 0.5, 0, 0.8334]]}}, "notes_on_the_results": {"notes": ["No lower state came from starting with parallel or opposed spins."]}, "run_times": {"relaxation_and_ground_state": ["The learned potential PET-MAD, first guess at the structure, which DFT may not use (8 atoms): 12 s on 4 vCPUs (AMD EPYC).", "r²SCAN single point, 11 runs: from 12 s (8 atoms, 256 k-points, light settings) to 45 s (16 atoms, 128 k-points, spin-polarised, light settings) on 4 vCPUs (AMD EPYC), summing to 4.5 min.", "r²SCAN relaxation (8 atoms, 336 k-points, 6 steps): 12 s on 16 vCPUs (AMD EPYC).", "r²SCAN single point with band energies (8 atoms, 360 k-points, bands at 317 k-points): 17 s on 16 vCPUs (AMD EPYC).", "r²SCAN single point with density of states (8 atoms, 189 k-points, 1,512-point k-mesh for the density of states): 14 s on 16 vCPUs (AMD EPYC).", "r²SCAN+SOC single point with density of states (8 atoms, 189 k-points, 1,512-point k-mesh for the density of states): 35 s on 16 vCPUs (AMD EPYC).", "Together these used 40 vCPU-minutes."]}}